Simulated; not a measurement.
{"formula": "Cs4RbK3F8", "space_group": "R-3m", "property": "spin–orbit splittings at the band edges", "method": {"name": "r²SCAN with spin–orbit coupling", "program": "dft", "known_error": "In our tests on 11 semiconductors with no atom heavier than tellurium, r²SCAN's split-off energies were typically 5% under the measured ones (in Carrier and Wei, arXiv:cond-mat/0403409), while its gaps are usually too narrow, and its spin splittings have had only one test against measurement (Sakano et al., arXiv:1205.3005)."}, "notes": ["The bands, and so the gap, were made self-consistent with spin–orbit coupling, with no atom moved.", "The crystal has an inversion, which with time reversal keeps every level twofold, so no band's spins are split.", "The remaining notes are on the crystal's structure and ground state.", "The gap of a halide in r²SCAN is typically 25 to 35% too narrow, by our tests."], "caution": "Some of these results are doubtful; see the notes after them.", "structure": {"cell": {"a": 8.053, "c": 19.868}, "sites": [["Cs", "3a", 0, 0, 0], ["Cs", "9e", 0.5, 0, 0], ["Rb", "3b", 0, 0, 0.5], ["K", "9d", 0.5, 0, 0.5], ["F", "6c", 0, 0, 0.2403], ["F", "18h", 0.1633, 0.8367, 0.0923]], "relaxed_in": "r²SCAN", "starting_structure": "a calculated one from the Alexandria database"}, "values": {"r²SCAN_gap_without_the_coupling_eV": 6.34, "r²SCAN_gap_with_the_coupling_eV": 6.31, "valence_top_at": "Γ", "conduction_bottom_at": "Γ", "valence_spin_splitting_meV": 0, "valence_spin_splitting_coefficient_α_eV_Å": 0, "conduction_spin_splitting_meV": 0, "conduction_spin_splitting_coefficient_α_eV_Å": 0}, "ground_state": {"method": "r²SCAN", "program": "dft", "energy_above_hull_meV_per_atom": 21, "magnetic_order": "none"}, "notes_on_the_results": {"notes": ["Without the coupling, the valence edge at Γ has three levels within 56 meV. With it, the second pair of levels there lies 51 meV lower than the first, and the third 132 meV lower. The closest fit to one threefold level has a split-off energy of 98 meV. That doesn't count as a value, since without the coupling another level lies only 105 meV beyond them, and may be among those pairs.", "Without the coupling, the conduction edge isn't a threefold level that lies clear of the other bands, so it gets no split-off energy."]}, "run_times": {"this_property": ["r²SCAN+SOC single point with band energies (16 atoms, 3×3×3 k-mesh, with a search for the band edges over many further k-points): 16 s on 16 vCPUs (Intel Xeon)."]}}